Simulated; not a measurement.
{"material": "amorphous Tb₂O₃ on monolayer WSe₂", "family": "amorphous insulators on monolayer channels", "design": {"channel": "WSe2", "host": "Tb", "guest": null, "share": 0.1, "nitrogen": 0}, "what": "one periodic stack of amorphous Tb₂O₃ and monolayer WSe₂, with two interfaces", "formula": "Tb46W12H8O73Se24", "method": "A stack is periodic, with one perfect trigonal prismatic sheet of 12 formula units between the two faces of a film of the insulator. The film was melted and quenched alone by the learned potential PET-MAD, with every mass set to 25 u, and four hydrogens on each face, which extra anions balance (two H₂O in an oxide). Restraints kept it within 21 Å, the anions apart, and each hydrogen on an anion near its face. That potential, with D3's dispersion, laid the sheet on the film and set the stack's height. Then r²SCAN+rVV10 relaxed its atoms for up to about eight steps at Γ, and r²SCAN at one other k-point lined up the sheet and the film's middle by the potentials at their atoms. The insulator's edges are medians over 6 cells of the glass alone, which PET-MAD quenched and r²SCAN relaxed. They are from PBE0 with 1/ε∞ of exact exchange, in one snapshot of PET-MAD's zero-point and 300 K vibrations. The sheet is cut from the 2H crystal, as r²SCAN+rVV10 relaxes that. Its edges are the free sheet's in HSE06, each moved as spin–orbit coupling moves r²SCAN's. The code is our DFT code, but for the crystal, the spin–orbit shifts and the glass's ε∞, which are VASP's.", "check_against_measurements": {"summary": "This method failed its check, against 20 barriers for holes by photoemission on MoS₂ and WS₂ of one or more layers. A change of insulator was 1.31 eV off (root mean square), where 0.5 was allowed and predicting no change gives 1.28. The values were 1.0 eV off, and the worst, one each of TiO₂ and ZnO, 2.5 eV. Three changes of channel on silica were 0.95 eV off, against 0.57. Six conduction edges by internal photoemission were from 0.4 eV too low to 1.4 eV too high. These figures are from before hydrogen was tethered to the anions in the melt. The channel's gap, which the barrier for electrons subtracts, is unchecked, as are the density, the permittivity and the bonds.", "properties": {}}, "known_limit": "Where our DFT code holds a lanthanide's 4f shell in the core, it uses pslibrary's PAW files with an added f projector. That projector was set by agreement with VASP, so a repeat in VASP isn't wholly independent.", "caveats": ["The barriers rest on the dipoles of the film's faces, which the potential and the assumed amount of hydrogen set, and the standard errors leave that out. The potential feels no long-range field, and nothing keeps a film unpolarised. So a stack's barriers are for the film's middle, between faces whose own can differ by 2 eV. An insulator that is grown on a sheet may meet it quite differently, and its screening of the sheet's gap isn't included.", "A stack has a gap if r²SCAN gives it over 0.3 eV at its one k-point. The others are averaged in, and the mean is unsound if they are the majority.", "The learned potential treated Tb as Y. DFT has Tb with its 4f shell in the core, so the edges leave out any 4f levels.", "By our own rule, a cell is partly crystallised if its cations' strongest Bragg peak is over half a perfect crystal's. Glassy ones have 0.15 to 0.4 of it, and some lie between.", "The hybrid's gaps of these glasses can miss those of real films by about 2 eV either way. Silica's is 9.9 eV against a measured 8.9 (Afanas'ev and Stesmans, 2000).", "The quick quench leaves defects in some films, such as molecules of water, or silicon with under four anions."], "this_stack": {"electron_barrier_ev": 2.818, "hole_barrier_ev": 0.577, "r2scan_gap_at_one_k_point_ev": 1.333}, "mean_of_all_stacks": {"electron_barrier_ev": 2.622, "hole_barrier_ev": 0.774, "percent_with_a_gap": 100.0}, "partly_crystallised": false, "strongest_bragg_peak_of_the_cations": 0.415, "closest_pair_across_without_hydrogen": {"atoms": "Se–O", "angstrom": 3.01}, "hydrogens_on_no_anion": 0, "oxygens_with_two_or_more_hydrogens": 0, "quench_ps": 14.1, "structure_from_learned_potential": {"lattice_angstrom": [[11.424, 0.0, 0.0], [-5.712, 9.894, 0.0], [0.0, 0.0, 26.089]], "sites_fractional": [["W", 0.1763, 0.6873, 0.0687], ["Se", 0.8388, 0.3523, 0.0049], ["Se", 0.8425, 0.3535, 0.1328], ["W", 0.3417, 0.0202, 0.0701], ["Se", 0.0077, 0.6865, 0.0057], ["Se", 0.0085, 0.6838, 0.1316], ["W", 0.1758, 0.1868, 0.0684], ["Se", 0.8406, 0.8518, 0.0057], ["Se", 0.8402, 0.8544, 0.1322], ["W", 0.3418, 0.521, 0.0693], ["Se", 0.0079, 0.1864, 0.0047], ["Se", 0.0081, 0.1891, 0.1294], ["W", 0.5076, 0.853, 0.0699], ["Se", 0.1766, 0.5213, 0.0045], ["Se", 0.1744, 0.5206, 0.1322], ["W", 0.508, 0.3532, 0.0706], ["Se", 0.1754, 0.019, 0.0056], ["Se", 0.175, 0.0214, 0.1329], ["W", 0.6728, 0.6859, 0.07], ["Se", 0.3433, 0.3542, 0.0056], ["Se", 0.339, 0.3529, 0.1331], ["W", 0.8393, 0.0195, 0.0684], ["Se", 0.5084, 0.6872, 0.0057], ["Se", 0.507, 0.6862, 0.134], ["W", 0.6743, 0.1862, 0.0699], ["Se", 0.3427, 0.8549, 0.0057], ["Se", 0.3405, 0.8527, 0.1336], ["W", 0.8402, 0.5185, 0.0692], ["Se", 0.5076, 0.1866, 0.0066], ["Se", 0.5084, 0.1867, 0.1343], ["W", 0.0084, 0.8534, 0.0694], ["Se", 0.6738, 0.5197, 0.0066], ["Se", 0.6753, 0.5202, 0.134], ["W", 0.0081, 0.3558, 0.0677], ["Se", 0.6727, 0.0195, 0.0055], ["Se", 0.6753, 0.0199, 0.1334], ["Tb", 0.1029, 0.0519, 0.3698], ["O", 0.5225, 0.9259, 0.4071], ["O", 0.1092, 0.841, 0.8026], ["Tb", 0.8018, 0.5044, 0.5255], ["Tb", 0.2938, 0.931, 0.6358], ["O", 0.0719, 0.4047, 0.2509], ["Tb", 0.9178, 0.0663, 0.7412], ["Tb", 0.3728, 0.6038, 0.6527], ["O", 0.6982, 0.6736, 0.2693], ["O", 0.7496, 0.8032, 0.5019], ["Tb", 0.0233, 0.2338, 0.6301], ["O", 0.8062, 0.6617, 0.5885], ["Tb", 0.4944, 0.8876, 0.5583], ["O", 0.089, 0.426, 0.4733], ["O", 0.2223, 0.6072, 0.3921], ["O", 0.389, 0.4719, 0.7154], ["Tb", 0.9085, 0.2627, 0.5131], ["O", 0.9565, 0.5854, 0.7617], ["O", 0.8513, 0.437, 0.6703], ["O", 0.8686, 0.6031, 0.3762], ["O", 0.0173, 0.5705, 0.5547], ["O", 0.9875, 0.1643, 0.3556], ["O", 0.0382, 0.4053, 0.8089], ["O", 0.1042, 0.709, 0.2881], ["Tb", 0.4864, 0.5609, 0.3282], ["O", 0.5717, 0.7811, 0.6084], ["O", 0.5272, 0.3385, 0.8965], ["O", 0.4442, 0.4141, 0.2602], ["O", 0.1882, 0.2032, 0.6436], ["O", 0.4372, 0.687, 0.5106], ["O", 0.4322, 0.0433, 0.28], ["O", 0.7585, 0.6825, 0.7022], ["O", 0.8087, 0.3645, 0.4603], ["O", 0.0934, 0.749, 0.6706], ["Tb", 0.7053, 0.513, 0.6505], ["Tb", 0.7763, 0.694, 0.4321], ["Tb", 0.8922, 0.2384, 0.3067], ["O", 0.1291, 0.9768, 0.4917], ["O", 0.3952, 0.5084, 0.8162], ["Tb", 0.9292, 0.847, 0.6508], ["O", 0.1862, 0.5637, 0.7075], ["O", 0.6662, 0.3588, 0.582], ["O", 0.5801, 0.3017, 0.6876], ["O", 0.0206, 0.1593, 0.5468], ["Tb", 0.0558, 0.5503, 0.6381], ["O", 0.3936, 0.5016, 0.4094], ["O", 0.4203, 0.7222, 0.3133], ["Tb", 0.1924, 0.038, 0.7702], ["Tb", 0.6492, 0.1244, 0.4438], ["O", 0.7224, 0.8896, 0.757], ["Tb", 0.2916, 0.9608, 0.4481], ["Tb", 0.034, 0.5761, 0.4289], ["O", 0.5317, 0.0096, 0.6315], ["O", 0.48, 0.1627, 0.4514], ["O", 0.9488, 0.8781, 0.3165], ["O", 0.3223, 0.9655, 0.7223], ["Tb", 0.5285, 0.9477, 0.3204], ["Tb", 0.8783, 0.3727, 0.7474], ["O", 0.219, 0.222, 0.4195], ["Tb", 0.4956, 0.1867, 0.542], ["O", 0.2407, 0.1426, 0.2928], ["Tb", 0.4294, 0.7053, 0.4248], ["Tb", 0.8477, 0.9054, 0.2563], ["Tb", 0.747, 0.3845, 0.371], ["O", 0.0008, 0.2834, 0.712], ["O", 0.92, 0.9175, 0.4161], ["Tb", 0.0977, 0.7904, 0.5353], ["Tb", 0.7057, 0.2312, 0.6338], ["O", 0.4695, 0.7566, 0.7117], ["Tb", 0.9326, 0.9849, 0.4936], ["O", 0.6793, 0.3012, 0.8004], ["O", 0.6348, 0.7409, 0.3852], ["O", 0.2113, 0.7412, 0.4749], ["Tb", 0.1919, 0.5869, 0.3103], ["Tb", 0.2216, 0.3009, 0.2575], ["Tb", 0.7813, 0.9681, 0.3827], ["O", 0.6448, 0.103, 0.5279], ["Tb", 0.8902, 0.7242, 0.7748], ["Tb", 0.4346, 0.3443, 0.4419], ["O", 0.9992, 0.9273, 0.7281], ["O", 0.2206, 0.9444, 0.3698], ["O", 0.2879, 0.7399, 0.5985], ["O", 0.6851, 0.6005, 0.8063], ["O", 0.1151, 0.1782, 0.7805], ["O", 0.1838, 0.4607, 0.6046], ["O", 0.9825, 0.1342, 0.2453], ["O", 0.6362, 0.5198, 0.4836], ["Tb", 0.194, 0.3921, 0.7593], ["Tb", 0.2076, 0.9323, 0.2852], ["O", 0.5072, 0.4995, 0.6211], ["Tb", 0.6043, 0.647, 0.5516], ["O", 0.8299, 0.0921, 0.4554], ["O", 0.979, 0.4203, 0.3569], ["Tb", 0.1718, 0.7327, 0.7448], ["Tb", 0.8916, 0.651, 0.2944], ["Tb", 0.6412, 0.9251, 0.6775], ["O", 0.0028, 0.8412, 0.2292], ["O", 0.8895, 0.292, 0.593], ["O", 0.8688, 0.0104, 0.6568], ["Tb", 0.1589, 0.3692, 0.3993], ["O", 0.2527, 0.4273, 0.3202], ["O", 0.9379, 0.6788, 0.4767], ["Tb", 0.5769, 0.6737, 0.7565], ["O", 0.4001, 0.2202, 0.7728], ["O", 0.3753, 0.2777, 0.5206], ["O", 0.5437, 0.3745, 0.3624], ["O", 0.3465, 0.9627, 0.5376], ["O", 0.1016, 0.9236, 0.5979], ["Tb", 0.2041, 0.1331, 0.5637], ["Tb", 0.5297, 0.3957, 0.8209], ["O", 0.7411, 0.4122, 0.2883], ["O", 0.3754, 0.1453, 0.6133], ["Tb", 0.2174, 0.5768, 0.5331], ["Tb", 0.5026, 0.2746, 0.2879], ["O", 0.7319, 0.9852, 0.2988], ["Tb", 0.5254, 0.1417, 0.7408], ["Tb", 0.3936, 0.3105, 0.6668], ["O", 0.704, 0.1697, 0.3577], ["O", 0.7139, 0.1439, 0.7142], ["H", 0.0146, 0.8157, 0.1953], ["H", 0.0415, 0.4214, 0.2187], ["H", 0.9695, 0.1601, 0.2113], ["H", 0.6453, 0.6072, 0.2434], ["H", 0.3863, 0.5342, 0.8504], ["H", 0.5733, 0.3854, 0.927], ["H", 0.0423, 0.4549, 0.8391], ["H", 0.6919, 0.2816, 0.8352]]}, "structure_after_r2scan": {"lattice_angstrom": [[11.424, 0.0, 0.0], [-5.712, 9.894, 0.0], [0.0, 0.0, 26.089]], "sites_fractional": [["W", 0.1795, 0.6994, 0.0595], ["Se", 0.8427, 0.3648, 0.9956], ["Se", 0.8459, 0.3661, 0.1242], ["W", 0.3451, 0.0323, 0.0606], ["Se", 0.0112, 0.699, 0.996], ["Se", 0.0119, 0.697, 0.1229], ["W", 0.1794, 0.1995, 0.0592], ["Se", 0.8445, 0.8651, 0.9961], ["Se", 0.8444, 0.8667, 0.1241], ["W", 0.3445, 0.5316, 0.0601], ["Se", 0.0114, 0.1991, 0.9953], ["Se", 0.0124, 0.2013, 0.1216], ["W", 0.5114, 0.8658, 0.0605], ["Se", 0.1796, 0.5333, 0.9952], ["Se", 0.1781, 0.5326, 0.1236], ["W", 0.511, 0.3651, 0.0607], ["Se", 0.1789, 0.0318, 0.9958], ["Se", 0.1787, 0.0339, 0.124], ["W", 0.6779, 0.699, 0.0605], ["Se", 0.3463, 0.3661, 0.9957], ["Se", 0.3432, 0.3648, 0.1245], ["W", 0.8438, 0.032, 0.0595], ["Se", 0.5116, 0.6992, 0.9964], ["Se", 0.5108, 0.6983, 0.1245], ["W", 0.6782, 0.1987, 0.0608], ["Se", 0.346, 0.8669, 0.996], ["Se", 0.3442, 0.8651, 0.1246], ["W", 0.8439, 0.5313, 0.0599], ["Se", 0.5115, 0.1982, 0.997], ["Se", 0.5114, 0.1988, 0.1251], ["W", 0.0116, 0.8662, 0.0602], ["Se", 0.6774, 0.5322, 0.9967], ["Se", 0.6784, 0.5324, 0.1247], ["W", 0.0116, 0.3676, 0.0589], ["Se", 0.6771, 0.0324, 0.9962], ["Se", 0.6786, 0.032, 0.1247], ["Tb", 0.1081, 0.0493, 0.3758], ["O", 0.4992, 0.9316, 0.4138], ["O", 0.1069, 0.8304, 0.8077], ["Tb", 0.8063, 0.5081, 0.5286], ["Tb", 0.2891, 0.9235, 0.6388], ["O", 0.07, 0.4053, 0.2511], ["Tb", 0.9147, 0.0558, 0.7461], ["Tb", 0.3724, 0.589, 0.658], ["O", 0.7031, 0.6743, 0.2708], ["O", 0.7517, 0.7972, 0.5066], ["Tb", 0.0198, 0.2228, 0.636], ["O", 0.8033, 0.655, 0.593], ["Tb", 0.4938, 0.8848, 0.5621], ["O", 0.0936, 0.4249, 0.4745], ["O", 0.2177, 0.6053, 0.392], ["O", 0.3896, 0.4654, 0.7231], ["Tb", 0.9175, 0.2657, 0.5178], ["O", 0.9512, 0.5745, 0.7662], ["O", 0.8506, 0.4284, 0.6735], ["O", 0.8653, 0.5978, 0.379], ["O", 0.0205, 0.5644, 0.5526], ["O", 0.9919, 0.1634, 0.3537], ["O", 0.0354, 0.4049, 0.8135], ["O", 0.098, 0.7056, 0.2851], ["Tb", 0.486, 0.5669, 0.3315], ["O", 0.5634, 0.7685, 0.6128], ["O", 0.4987, 0.3177, 0.8959], ["O", 0.4423, 0.4135, 0.2595], ["O", 0.1876, 0.1949, 0.6488], ["O", 0.4423, 0.6873, 0.5138], ["O", 0.4321, 0.0449, 0.2816], ["O", 0.7527, 0.6752, 0.7077], ["O", 0.8121, 0.3641, 0.4631], ["O", 0.0825, 0.739, 0.6729], ["Tb", 0.7034, 0.5045, 0.6549], ["Tb", 0.7726, 0.6927, 0.4344], ["Tb", 0.8876, 0.2387, 0.3072], ["O", 0.1396, 0.9795, 0.4906], ["O", 0.3905, 0.4979, 0.8226], ["Tb", 0.9307, 0.8361, 0.6535], ["O", 0.1805, 0.5523, 0.7092], ["O", 0.67, 0.3594, 0.5848], ["O", 0.5839, 0.2882, 0.6888], ["O", 0.0199, 0.1551, 0.5513], ["Tb", 0.0517, 0.5398, 0.6381], ["O", 0.3927, 0.5065, 0.4107], ["O", 0.4192, 0.727, 0.3157], ["Tb", 0.1881, 0.027, 0.7739], ["Tb", 0.654, 0.1264, 0.4512], ["O", 0.7192, 0.8811, 0.7639], ["Tb", 0.3103, 0.9606, 0.4475], ["Tb", 0.0325, 0.5719, 0.4323], ["O", 0.524, 0.9968, 0.6378], ["O", 0.4894, 0.1754, 0.4539], ["O", 0.961, 0.8747, 0.3175], ["O", 0.3128, 0.9513, 0.725], ["Tb", 0.5275, 0.9523, 0.325], ["Tb", 0.8719, 0.3594, 0.7493], ["O", 0.2187, 0.2253, 0.4227], ["Tb", 0.496, 0.1938, 0.5446], ["O", 0.2415, 0.145, 0.2975], ["Tb", 0.4197, 0.7083, 0.4289], ["Tb", 0.8547, 0.908, 0.2604], ["Tb", 0.74, 0.3779, 0.3768], ["O", 0.9987, 0.2727, 0.7178], ["O", 0.918, 0.9162, 0.4178], ["Tb", 0.1123, 0.7927, 0.5352], ["Tb", 0.7037, 0.221, 0.6333], ["O", 0.4656, 0.7479, 0.7169], ["Tb", 0.9373, 0.9786, 0.4974], ["O", 0.6645, 0.2809, 0.8019], ["O", 0.6317, 0.7512, 0.3882], ["O", 0.2241, 0.7386, 0.4752], ["Tb", 0.1919, 0.5903, 0.3107], ["Tb", 0.2181, 0.2991, 0.2609], ["Tb", 0.7855, 0.9771, 0.3855], ["O", 0.6526, 0.11, 0.5368], ["Tb", 0.8857, 0.7142, 0.7796], ["Tb", 0.4339, 0.3492, 0.4451], ["O", 0.9971, 0.9174, 0.7323], ["O", 0.2255, 0.9415, 0.3704], ["O", 0.2789, 0.7396, 0.597], ["O", 0.6802, 0.5855, 0.8118], ["O", 0.1117, 0.169, 0.7872], ["O", 0.187, 0.4549, 0.6074], ["O", 0.9815, 0.1337, 0.2411], ["O", 0.637, 0.518, 0.4857], ["Tb", 0.1891, 0.3844, 0.7657], ["Tb", 0.2028, 0.9315, 0.2865], ["O", 0.5048, 0.4891, 0.6283], ["Tb", 0.6001, 0.6378, 0.5555], ["O", 0.8331, 0.0905, 0.4604], ["O", 0.9764, 0.4166, 0.3589], ["Tb", 0.1658, 0.7215, 0.7465], ["Tb", 0.8871, 0.6414, 0.2977], ["Tb", 0.6396, 0.9134, 0.6812], ["O", 0.0112, 0.8575, 0.225], ["O", 0.9006, 0.2996, 0.5981], ["O", 0.8683, 0.0005, 0.6609], ["Tb", 0.1549, 0.3686, 0.3996], ["O", 0.2554, 0.4324, 0.3214], ["O", 0.942, 0.6846, 0.4785], ["Tb", 0.574, 0.6658, 0.7625], ["O", 0.3947, 0.2148, 0.7641], ["O", 0.3772, 0.2891, 0.525], ["O", 0.5437, 0.3819, 0.3647], ["O", 0.355, 0.9662, 0.5375], ["O", 0.1019, 0.9198, 0.5984], ["Tb", 0.2058, 0.1339, 0.5673], ["Tb", 0.5175, 0.3807, 0.8181], ["O", 0.7378, 0.4002, 0.2923], ["O", 0.3762, 0.1408, 0.6162], ["Tb", 0.2229, 0.5704, 0.5358], ["Tb", 0.4991, 0.2747, 0.2916], ["O", 0.7334, 0.9888, 0.3003], ["Tb", 0.5224, 0.1232, 0.74], ["Tb", 0.3914, 0.297, 0.6762], ["O", 0.7075, 0.1617, 0.3642], ["O", 0.7155, 0.1328, 0.7155], ["H", 0.0232, 0.8294, 0.1917], ["H", 0.0387, 0.4287, 0.2206], ["H", 0.967, 0.1657, 0.2089], ["H", 0.6424, 0.6029, 0.2477], ["H", 0.3829, 0.5161, 0.8581], ["H", 0.5627, 0.387, 0.9184], ["H", 0.0351, 0.4754, 0.8336], ["H", 0.6801, 0.263, 0.8366]]}, "definitions": "The barrier for holes is the channel's valence edge less the insulator's, and that for electrons is the insulator's conduction edge less the channel's. By our own rule, the glass's valence edge passes over one filled level for every 20 anions, which in oxides usually puts it 0.2 to 0.7 eV under the highest, and with nitrogen can put it further. Its conduction edge passes over up to as many empty levels that are spread over fewer than ten atoms.", "run_times": ["r²SCAN and HSE06 on the channel in our DFT code, 2 runs (3 to 12 atoms): 24 to 45 s each on 16 vCPUs (AMD EPYC, Intel Xeon).", "melt, quench and vibrations of the glass with PET-MAD, 6 runs (95 atoms): 2,027 to 2,539 s each on 4 vCPUs (AMD EPYC).", "r²SCAN relaxation of the glass in our DFT code, 6 runs (95 atoms): 109 to 561 s each on 16 vCPUs (AMD EPYC, Intel Xeon).", "levels of the glass in our DFT code, once with HSE06 and twice with dielectric-dependent PBE0, 6 runs (95 atoms): 208 to 405 s each on 16 vCPUs (AMD EPYC).", "melt and quench of the film with PET-MAD, 16 runs (127 atoms): 1,798 to 2,448 s each on 4 vCPUs (AMD EPYC).", "relaxation of the sheet on the film with PET-MAD and D3, 16 runs (163 atoms): 345 to 627 s each on 4 vCPUs (AMD EPYC).", "r²SCAN+rVV10 relaxation of the stack in our DFT code, 16 runs (163 atoms): 105 to 261 s each on 16 vCPUs (AMD EPYC, Intel Xeon)."]}